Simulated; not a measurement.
{"formula": "LaGaO3", "space_group": "Pnma", "property": "effective masses", "method": {"name": "r²SCAN without spin–orbit coupling or phonons, as the bare bands' conductivity masses, averaged over each edge's carriers at 300 K", "program": "The DFT code and BoltzTraP2 26.3.1", "known_error": "In our tests against HSE06 with spin–orbit coupling, r²SCAN's mean masses were 8% off for the electrons of 12 semiconductors and 13% off for the holes of nine, which were mostly too light."}, "notes": ["A carrier's mass is the harmonic mean over directions.", "The distance to the next band is the least at one k-point, among the states within 0.1 eV of the edge.", "Coordinates of k are in the reciprocal axes of the conventional cell.", "The remaining notes are on the crystal's structure and ground state.", "The gap in r²SCAN is typically 20 to 30% too narrow, by our tests."], "structure": {"cell": {"a": 5.501, "b": 7.782, "c": 5.522}, "sites": [["La", "4c", 0.0203, 0.25, 0.4947], ["Ga", "4a", 0, 0, 0], ["O", "4c", -0.0086, 0.25, 0.9307], ["O", "8d", 0.2261, 0.5371, 0.7267]], "relaxed_in": "r²SCAN", "starting_structure": "a measured one from the Crystallography Open Database"}, "values": {"electron_mass_mₑ": 0.48, "electron_masses_by_direction_mₑ": {"along a": 0.4, "along b": 0.49, "along c": 0.58}, "electron_density_of_states_mass_mₑ": 0.48, "effective_density_of_conduction_states_at_300_K_per_cm3": 8.3e+18, "conduction_bottom_at": "Γ", "distance_to_the_next_conduction_band_eV": 0.5, "hole_mass_mₑ": 2.1, "hole_masses_by_direction_mₑ": {"along a": 1.9, "along c": 2.1, "along b": 2.4}, "hole_density_of_states_mass_mₑ": 5.4, "effective_density_of_valence_states_at_300_K_per_cm3": 3.1e+20, "valence_top_at": "zone-boundary point k = (0.5, 0, 0.5)", "distance_to_the_next_valence_band_eV": 0.0}, "ground_state": {"method": "r²SCAN", "program": "dft", "energy_above_hull_meV_per_atom": 0, "magnetic_order": "none"}, "notes_on_the_results": {"notes": ["Two bands meet at the valence top."]}, "run_times": {"this_property": ["r²SCAN single point with band energies, 6 runs (20 atoms, 36 k-points): from 7 s (bands at 50 k-points) to 34 s (bands at 231 k-points) on 16 vCPUs (AMD EPYC), summing to 2.2 min.", "BoltzTraP2, band interpolation and Boltzmann transport (20 atoms, 9 bands, 780 irreducible k-points): 22 s on 4 vCPUs (Intel Xeon).", "Together these used 37 vCPU-minutes."]}}